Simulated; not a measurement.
{"material": "amorphous InGaZnO₄", "defect": "Ga vacancy", "method": "These results are calculated by density functional theory, in the hybrid HSE06 unless a key names another functional. The film is modelled by 6 periodic cells, with no surface, which were chosen from 8 for a low energy and a wide gap. First the learned potential PET-MAD-S 1.6 quenched them from the melt at about 60 K/ps, with springs to keep hot anions from pairing. r²SCAN then aged each by keeping whichever of over 100 local disturbances lowered it, and r²SCAN+rVV10 relaxed it to zero stress. Plain r²SCAN then relaxed its atoms once more. Each site is a random Ga atom of a cell. The film only relaxes about the defect, and isn't melted or annealed with it. The search can move the defect by a bond or more, and to another place at each charge. Our plane-wave PAW DFT code relaxed each charge at fixed volume and spin, first in r²SCAN (500 eV) from distorted starts and from the neighbouring charges' structures, and then in HSE06 (450 eV) from the best of those, at the k-point (¼, ¼, ¼), with Γ too for the band edges. Spin–orbit coupling and zero-point motion are left out. Charged cells have Kumagai and Oba's correction, and vertical levels that of Gake et al., both in our own code, with the film's dielectric constants from perturbation theory in r²SCAN, at Γ in one to three of its cells.", "known_error": "In our tests, mostly on vacancies, H and main-group guests in oxides and nitrides, a site's thermodynamic level in HSE06 moved by 0.05 eV in VASP at the same structures (root mean square), by 0.2 in a cell four times as large, and by 0.2 with 60% more starts, which moved a mean of six sites by 0.1. Most hardly moved, and a few by 1 eV or more. Those starts moved HSE06's vertical levels by 0.4 eV, and formation energies in both HSE06 and r²SCAN by 0.2, apart from two sites in Si₃N₄. Where we compared them, HSE06's gaps of such cells lay from about 1.5 eV under measured ones (SiO₂ and AlN) to about 1 over (Nb₂O₅), so whether a level near an edge is in a real film's gap isn't settled.", "check_against_measurements": "In HSE06, eleven vertical levels in amorphous oxides were 0.9 eV from measured absorption, photoemission and detrapping energies (root mean square), which misses our bar of 0.6, though an absorption also has the attraction that these leave out. The error in a change was 1.2 eV, against 2.1 for predicting none. HSE06's thermodynamic levels in two silicate glasses failed against redox potentials in melts: under 80% of pairs were in order, and changes were worse than predicting none. A melt compensates each charge and these cells don't, and the errors follow the defect's charge, by about 1 eV for each unit.", "definitions": "A level is the Fermi level at which two relaxed charges are equal in energy, whatever barrier lies between them. A vertical level keeps the atoms of its first charge, and has no attraction between electron and hole. Each method's edges are its own highest filled and lowest empty levels of the same cell with nothing added. They can be tail states, and they and the film's own traps can lie on the miscoordinated atoms that a fast quench leaves. U is the level at which a charge gains an electron less that at which it loses one. It is given only at sites where every carrier is on or beside the defect, so its mean needn't be the difference of the mean levels. A carrier counts as spread if under about half of it lies in a sphere of 15 atoms' volume. So small a cell can't hold a shallow, hydrogen-like state. A state with no unpaired electron is spin-restricted. Each method has its own state of each charge, which is the lowest that it found, except that one with a spread carrier has to be 0.7 eV lower to count, and one with a carrier trapped elsewhere 0.5 eV. Charges that weren't tried can be lower, as the film itself can trap further carriers. A bond is any contact within 0.45 Å of the covalent radii's sum that no third atom bridges at over 80°. Formation energies have the Fermi level at the method's own valence edge, and exchange atoms with α-Ga. They leave out what the glass itself gained, where undoing the defect shows a gain. An atom's spin or share is that in its Voronoi cell.", "charges_tried": ["−1", "−2", "−3"], "site": "5 of 6", "place_angstrom": [1.79, 3.6, 10.09], "bonds_of_the_Ga_that_was_there_in_r2scan": "O at 1.81, O at 1.83, O at 1.87, O at 1.91 Å", "the_host_cells_atoms_by_number_of_bonds_in_r2scan": {"Ga": {"4": 8, "5": 6, "6": 1}, "In": {"5": 9, "6": 6}, "O": {"3": 26, "4": 33, "5": 1}, "Zn": {"4": 9, "5": 6}}, "structure_before_relaxing_made_from_the_r2scan_host": {"lattice_angstrom": [[10.6, -0.059, 0.395], [-0.066, 11.175, 0.141], [0.393, 0.138, 10.858]], "positions_angstrom": {"Ga1": [1.38, 1.58, 4.5], "Ga2": [7.53, 7.0, 7.79], "Ga3": [9.62, 3.79, 11.62], "Ga4": [6.83, 8.03, 1.94], "Ga5": [9.24, 5.79, 5.77], "Ga6": [7.7, 9.01, 9.91], "Ga7": [8.9, 9.95, 2.84], "Ga8": [10.63, 9.94, 10.48], "Ga9": [6.16, 10.02, 4.34], "Ga10": [10.18, 0.3, 7.82], "Ga11": [4.55, 5.73, 8.02], "Ga12": [0.6, 0.94, 1.08], "Ga13": [3.79, 7.86, 2.95], "Ga14": [2.96, 10.73, 3.1], "In15": [4.74, 8.88, 8.29], "In16": [4.04, 1.18, 6.01], "In17": [5.61, 6.95, 5.17], "In18": [6.97, 5.19, 2.85], "In19": [2.23, 6.42, 6.03], "In20": [8.05, 1.34, 9.71], "In21": [6.56, 4.03, 5.97], "In22": [4.73, 2.64, 8.94], "In23": [10.04, 5.07, 8.82], "In24": [2.7, 0.05, 8.93], "In25": [8.59, 1.82, 3.44], "In26": [10.65, 8.45, 7.77], "In27": [0.81, 7.82, 3.64], "In28": [9.82, 7.12, 0.9], "In29": [0.23, 4.5, 3.02], "O30": [0.6, 2.84, 11.37], "O31": [8.21, 6.08, 9.19], "O32": [2.21, 4.14, 2.46], "O33": [0.51, 6.43, 2.05], "O34": [2.48, 11.25, 4.87], "O35": [0.88, 3.6, 8.49], "O36": [1.32, 8.24, 10.39], "O37": [10.33, 5.34, 10.89], "O38": [8.12, 6.76, 2.06], "O39": [5.58, 7.15, 3.04], "O40": [2.74, 2.77, 5.14], "O41": [0.54, 1.57, 6.31], "O42": [2.83, 6.67, 3.99], "O43": [5.39, 4.55, 9.18], "O44": [3.86, 10.44, 7.25], "O45": [8.47, 1.33, 7.61], "O46": [1.84, 1.09, 2.49], "O47": [6.68, 8.7, 5.5], "O48": [3.15, 2.37, 10.46], "O49": [8.86, 3.96, 2.55], "O50": [7.97, 11.05, 4.67], "O51": [1.2, -0.35, -0.07], "O52": [6.78, 8.56, 8.34], "O53": [3.13, 1.77, 7.86], "O54": [9.65, 8.81, 4.06], "O55": [5.58, 0.54, 4.77], "O56": [8.51, 3.34, 10.25], "O57": [6.19, 5.92, 7.02], "O58": [2.16, 9.14, 2.52], "O59": [5.65, 2.38, 6.96], "O60": [4.06, 10.01, 10.06], "O61": [4.07, 7.58, 6.56], "O62": [4.29, 9.35, 4.07], "O63": [10.51, 2.56, 4.36], "O64": [3.48, 7.29, 1.2], "O65": [7.12, 10.67, 10.28], "O66": [7.86, 2.65, 5.19], "O67": [10.95, 5.73, 5.14], "O68": [5.98, 4.92, 0.96], "O69": [9.68, 0.44, 2.34], "O70": [9.35, 9.18, 1.2], "O71": [4.34, 11.2, 1.99], "O72": [1.4, 8.38, 5.66], "O73": [4.21, 7.08, 9.25], "O74": [0.95, 6.62, 7.83], "O75": [9.0, 7.33, 6.73], "O76": [7.11, 1.85, 1.99], "O77": [5.32, 4.84, 4.45], "O78": [6.61, 8.07, 11.09], "O79": [1.01, 10.21, 8.31], "O80": [9.51, 10.02, 7.08], "O81": [9.87, 11.61, 9.85], "O82": [7.02, 9.69, 2.68], "O83": [9.47, 8.56, 9.65], "O84": [2.6, 5.19, 10.42], "O85": [4.55, 2.83, 2.53], "O86": [6.02, 1.85, 10.33], "O87": [9.13, 4.42, 7.02], "O88": [7.72, 5.6, 4.8], "O89": [3.25, 4.88, 7.04], "Zn90": [2.38, 8.95, 0.52], "Zn91": [7.26, 0.97, 6.08], "Zn92": [7.14, 4.77, 10.0], "Zn93": [3.66, 4.05, 3.83], "Zn94": [3.07, 9.4, 5.75], "Zn95": [8.57, 9.28, 5.63], "Zn96": [1.99, 3.18, 6.99], "Zn97": [5.28, 6.62, 10.97], "Zn98": [5.12, -0.26, 0.12], "Zn99": [5.55, 1.21, 2.92], "Zn100": [2.28, 5.76, 1.36], "Zn101": [5.82, 2.95, 1.01], "Zn102": [2.97, 2.49, 1.53], "Zn103": [9.54, 2.65, 6.36], "Zn104": [2.14, 6.77, 9.43]}}, "gap_in_hse06_ev": 2.5, "gap_in_r2scan_ev": 1.34, "levels": [{"charges": "−1/−2", "above_valence_edge_in_hse06_ev": 1.86, "below_conduction_edge_in_hse06_ev": 0.65, "above_valence_edge_in_r2scan_ev": 0.81}, {"charges": "−2/−3", "above_valence_edge_in_hse06_ev": 1.62, "below_conduction_edge_in_hse06_ev": 0.89, "above_valence_edge_in_r2scan_ev": 0.76}, {"charges": "−1/−3", "above_valence_edge_in_hse06_ev": 1.74, "below_conduction_edge_in_hse06_ev": 0.77, "above_valence_edge_in_r2scan_ev": 0.79}], "vertical_levels": [{"from_charge": "−2", "to_charge": "−3", "above_valence_edge_in_hse06_ev": 3.36, "below_conduction_edge_in_hse06_ev": -0.85, "notes_on_hse06": ["Here it lies within the conduction band."]}], "u_by_charge_in_hse06_ev": {"−2": -0.24}, "states_in_hse06": [{"charge": "−1", "unpaired_electrons": 0, "carriers": "on or beside the defect", "lowest_of_the_charges_tried_at_fermi_levels": "below 1.74 eV", "formation_energy_in_r2scan_ev": 7.45, "correction_included_in_hse06_ev": 0.26, "new_bonds_between_anions": ["O37–O84 at 1.45 Å"], "other_minima": [{"uncorrected_energy_over_this_in_hse06_ev": 0.91, "unpaired_electrons": 2, "carriers": "some trapped elsewhere in the film"}], "unpaired_electrons_tried_in_either_method": [0, 2], "starts": {"HSE06": 3, "r²SCAN": 27}, "largest_force_ev_per_angstrom": 0.019, "relaxed_positions_of_atoms_that_moved_over_0.15_angstrom": {"Ga2": [7.54, 6.94, 7.95], "Ga3": [10.36, 3.6, 11.49], "Ga5": [9.09, 5.82, 5.74], "Ga6": [7.58, 9.21, 9.96], "Ga7": [8.85, 10.09, 2.9], "Ga9": [5.97, 9.92, 4.25], "Ga12": [0.61, 0.77, 1.11], "In18": [7.28, 4.86, 2.66], "In20": [8.22, 1.44, 9.63], "In23": [9.96, 4.96, 8.71], "In25": [8.79, 1.96, 3.45], "In29": [0.39, 4.57, 3.14], "O30": [1.22, 2.61, 11.29], "O31": [8.25, 6.0, 9.35], "O34": [2.67, 11.23, 4.87], "O35": [0.4, 3.71, 7.25], "O37": [10.94, 5.32, 10.82], "O38": [8.11, 6.65, 1.91], "O40": [2.86, 2.69, 5.09], "O41": [0.55, 1.24, 6.11], "O42": [2.68, 6.69, 3.99], "O43": [5.19, 4.64, 9.23], "O46": [1.81, 0.9, 2.53], "O48": [3.96, 1.52, 10.48], "O49": [9.32, 3.92, 2.32], "O50": [8.25, 11.16, 4.5], "O55": [5.73, 0.47, 4.81], "O56": [9.14, 3.41, 10.16], "O63": [10.67, 2.61, 4.35], "O65": [6.97, 10.91, 10.25], "O66": [8.03, 2.67, 5.22], "O69": [9.48, 0.6, 2.05], "O71": [4.62, 11.07, 2.2], "O76": [6.98, 2.66, 2.53], "O77": [5.23, 4.77, 4.64], "O80": [9.33, 9.95, 7.17], "O83": [9.34, 8.65, 9.72], "O84": [1.79, 5.34, 10.38], "O85": [4.3, 2.68, 2.36], "O86": [6.59, 2.59, 10.15], "O87": [8.59, 4.55, 6.99], "O88": [7.69, 5.62, 4.58], "Zn91": [7.47, 0.93, 5.97], "Zn92": [7.16, 4.55, 9.99], "Zn96": [2.16, 3.27, 6.93], "Zn98": [4.87, -0.15, 0.11], "Zn99": [5.56, 1.38, 3.06], "Zn100": [2.16, 5.82, 1.29], "Zn101": [5.62, 3.02, 1.05], "Zn102": [2.7, 2.47, 1.28], "Zn103": [9.71, 2.74, 6.48], "Zn104": [2.12, 6.94, 9.26]}}, {"charge": "−2", "unpaired_electrons": 1, "carriers": "on or beside the defect", "formation_energy_in_r2scan_ev": 8.26, "correction_included_in_hse06_ev": 0.76, "atoms_with_most_spin": [{"atom": "O84", "spin": 0.91, "from_where_the_vacancy_was_made_angstrom": 1.7, "bonds": "Zn at 1.98, Zn at 1.99 Å"}], "other_minima": [{"uncorrected_energy_over_this_in_hse06_ev": 0.32, "unpaired_electrons": 1}, {"uncorrected_energy_over_this_in_hse06_ev": 0.5, "unpaired_electrons": 1, "carriers": "some trapped elsewhere in the film"}], "unpaired_electrons_tried_in_either_method": [1], "starts": {"HSE06": 3, "r²SCAN": 15}, "largest_force_ev_per_angstrom": 0.018, "relaxed_positions_of_atoms_that_moved_over_0.15_angstrom": {"Ga2": [7.52, 6.97, 7.94], "Ga3": [10.35, 3.77, 11.46], "Ga6": [7.59, 9.21, 9.95], "Ga9": [6.01, 9.94, 4.25], "In18": [7.25, 4.87, 2.69], "In20": [8.22, 1.44, 9.66], "In25": [8.78, 1.96, 3.45], "In29": [0.35, 4.57, 3.14], "O30": [1.16, 2.69, 11.31], "O31": [8.18, 6.02, 9.33], "O34": [2.65, 11.24, 4.86], "O35": [0.39, 3.72, 7.3], "O37": [10.76, 5.44, 10.73], "O41": [0.54, 1.25, 6.12], "O46": [1.79, 0.93, 2.52], "O48": [3.92, 1.52, 10.48], "O49": [9.29, 3.94, 2.33], "O50": [8.21, 11.14, 4.51], "O56": [9.08, 3.38, 10.18], "O63": [10.65, 2.61, 4.36], "O65": [6.97, 10.91, 10.26], "O66": [8.03, 2.67, 5.22], "O67": [10.82, 5.81, 5.18], "O69": [9.48, 0.58, 2.06], "O71": [4.61, 11.09, 2.18], "O76": [6.96, 2.66, 2.55], "O77": [5.27, 4.76, 4.61], "O80": [9.37, 9.94, 7.17], "O83": [9.35, 8.64, 9.7], "O84": [2.72, 5.05, 10.4], "O85": [4.27, 2.69, 2.34], "O86": [6.54, 2.53, 10.18], "O87": [8.59, 4.55, 7.0], "O88": [7.69, 5.63, 4.61], "Zn91": [7.45, 0.94, 5.98], "Zn92": [7.18, 4.52, 10.0], "Zn96": [2.14, 3.29, 6.95], "Zn98": [4.87, -0.13, 0.1], "Zn99": [5.53, 1.39, 3.06], "Zn101": [5.61, 3.04, 1.05], "Zn102": [2.66, 2.55, 1.25], "Zn103": [9.7, 2.75, 6.52], "Zn104": [1.99, 6.61, 9.44]}}, {"charge": "−3", "unpaired_electrons": 0, "lowest_of_the_charges_tried_at_fermi_levels": "above 1.74 eV", "formation_energy_in_r2scan_ev": 9.02, "correction_included_in_hse06_ev": 1.49, "unpaired_electrons_tried_in_either_method": [0], "starts": {"HSE06": 2, "r²SCAN": 8}, "largest_force_ev_per_angstrom": 0.017, "relaxed_positions_of_atoms_that_moved_over_0.15_angstrom": {"Ga2": [7.51, 6.98, 7.97], "Ga3": [10.31, 3.78, 11.5], "Ga4": [6.74, 7.89, 1.88], "Ga5": [9.08, 5.83, 5.82], "Ga6": [7.58, 9.21, 9.97], "Ga11": [4.51, 5.82, 7.84], "In17": [5.76, 6.95, 5.12], "In18": [7.02, 4.9, 2.74], "In20": [8.23, 1.45, 9.62], "In24": [2.77, 0.14, 9.06], "In25": [8.67, 1.95, 3.41], "In26": [10.65, 8.39, 7.92], "In29": [0.21, 4.56, 3.21], "O30": [1.15, 2.72, 11.37], "O31": [8.21, 6.01, 9.33], "O32": [2.14, 4.31, 2.67], "O33": [0.38, 6.52, 2.16], "O34": [2.65, 11.15, 4.92], "O35": [0.39, 3.7, 7.28], "O37": [10.76, 5.42, 10.76], "O38": [8.03, 6.59, 1.91], "O40": [2.84, 2.62, 5.07], "O41": [0.58, 1.23, 6.15], "O42": [2.68, 6.77, 4.0], "O43": [5.31, 4.63, 9.02], "O46": [1.67, 0.82, 2.68], "O48": [4.0, 1.47, 10.33], "O49": [9.2, 3.91, 2.35], "O50": [8.05, 11.11, 4.49], "O56": [9.11, 3.37, 10.18], "O60": [3.99, 9.86, 10.1], "O65": [6.98, 10.94, 10.25], "O67": [10.82, 5.81, 5.26], "O69": [9.48, 0.58, 2.08], "O71": [4.54, 11.1, 2.17], "O73": [4.01, 7.0, 9.18], "O76": [6.85, 2.64, 2.52], "O77": [5.36, 4.68, 4.44], "O78": [6.53, 8.21, 11.08], "O80": [9.45, 9.9, 7.2], "O83": [9.36, 8.65, 9.74], "O84": [3.05, 5.06, 10.8], "O85": [4.11, 2.73, 2.17], "O86": [6.58, 2.59, 10.09], "O87": [8.59, 4.51, 7.0], "O88": [7.71, 5.68, 4.63], "Zn92": [7.18, 4.56, 10.0], "Zn93": [3.7, 3.89, 3.78], "Zn96": [2.12, 3.24, 6.88], "Zn97": [4.83, 6.12, 10.88], "Zn98": [4.87, -0.16, 0.1], "Zn99": [5.35, 1.45, 3.02], "Zn100": [2.16, 5.93, 1.58], "Zn101": [5.57, 2.95, 0.98], "Zn102": [2.6, 3.19, 0.97], "Zn103": [9.7, 2.73, 6.48], "Zn104": [2.0, 6.38, 9.65]}}]}